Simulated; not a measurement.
{"formula": "C12H6Cl2N4O5", "space_group": "P-1", "property": "orbital make-up of the electronic states", "method": {"name": "r²SCAN+rVV10, with Löwdin's projections of the states", "program": "our DFT code", "known_error": "In our tests on 61 crystals, our DFT code and VASP agreed within 0.05 eV on a centre and 1 point on a share nine times in ten, but another choice of orbitals often changes a share by 10 to 60% of itself, and typically moves a centre by 0.1 eV, or by 0.3 for an early metal's d and 0.7 for a metal's p."}, "notes": ["Our DFT code projects the states on free atoms' orbitals, made orthogonal by Löwdin's method, and our own script averages over energy, so counts and shares are approximate.", "A shell's centre is the mean energy of the middle 80% of its filled states, over all its element's atoms, and its marks are the means around their 10% and 90% points. Its count includes its share of the bonds, so a formally empty shell has one too.", "What a shell has below the lowest energy that is counted, as in the 2s bands of N, O and F, is left out, so its count can be short.", "Energies are from the valence-band top, and states are counted down to −12 eV. A shell may have gaps between its marks, so its centre is a mean and needn't be a level. Weight in a distant band can pull a mark far out, and the centre too.", "The shares of the highest filled and the lowest empty state are means over any states that are degenerate with them. Those within 0.3 eV can differ, since a flatter band nearby can outweigh that state.", "The rest of the states lies in shells that aren't named, such as most elements' outer s, or in no orbital, as between the atoms.", "The remaining notes are on the crystal's structure and ground state.", "In a crystal of molecules, the gap in r²SCAN+rVV10 was typically 35 to 45% narrower than by G₀W₀ in our tests."], "values": {"filled_shells": {"C 2p": {"electrons_per_atom": 2.7, "centre_eV": -4.88, "lower_mark_eV": -9.4, "upper_mark_eV": -0.9}, "H 1s": {"electrons_per_atom": 0.7, "centre_eV": -5.68, "lower_mark_eV": -9.5, "upper_mark_eV": -3.2}, "O 2p": {"electrons_per_atom": 4.4, "centre_eV": -3.47, "lower_mark_eV": -8.3, "upper_mark_eV": -1.0}, "N 2p": {"electrons_per_atom": 2.3, "centre_eV": -6.46, "lower_mark_eV": -9.3, "upper_mark_eV": -1.3}, "Cl 3p": {"electrons_per_atom": 5.0, "centre_eV": -2.83, "lower_mark_eV": -6.2, "upper_mark_eV": -0.9}}, "shares_within_0.3_eV_of_the_valence_band_top_percent": {"C 2p": 57, "Cl 3p": 20, "N 2p": 14, "O 2p": 7, "the rest": 2}, "shares_within_0.3_eV_of_the_conduction_band_bottom_percent": {"O 2p": 38, "C 2p": 29, "N 2p": 28, "Cl 3p": 1, "the rest": 3}, "shares_of_the_highest_filled_state_percent": {"C 2p": 56, "N 2p": 17, "Cl 3p": 14, "O 2p": 11, "the rest": 3}, "shares_of_the_lowest_empty_state_percent": {"O 2p": 38, "N 2p": 31, "C 2p": 27, "Cl 3p": 1, "the rest": 3}}, "structure": {"cell": {"a": 8.039, "b": 9.47, "c": 9.959, "alpha": 80.56, "beta": 69.63, "gamma": 72.9}, "sites": [["C", "2i", 0.0839, 0.0701, 0.1356], ["C", "2i", 0.0852, 0.2708, 0.9565], ["C", "2i", 0.1018, 0.7121, 0.0149], ["C", "2i", 0.1019, 0.9149, 0.8364], ["C", "2i", 0.1003, 0.7067, 0.5096], ["C", "2i", 0.1751, 0.8225, 0.4287], ["C", "2i", 0.1804, 0.1592, 0.0314], ["C", "2i", 0.175, 0.6089, 0.6059], ["C", "2i", 0.1956, 0.8056, 0.9137], ["C", "2i", 0.3324, 0.8336, 0.454], ["C", "2i", 0.335, 0.6216, 0.6204], ["C", "2i", 0.4149, 0.7345, 0.5449], ["H", "2i", 0.1103, 0.5219, 0.6642], ["H", "2i", 0.1559, 0.3436, 0.8763], ["H", "2i", 0.1708, 0.9893, 0.7575], ["H", "2i", 0.3262, 0.1421, 0.0105], ["H", "2i", 0.3399, 0.7929, 0.8958], ["H", "2i", 0.4617, 0.2529, 0.4427], ["O", "2i", 0.0872, 0.2801, 0.6254], ["O", "2i", 0.1536, 0.3866, 0.4108], ["O", "2i", 0.3115, 0.0791, 0.3736], ["O", "2i", 0.3497, 0.9031, 0.1587], ["O", "2i", 0.4198, 0.0674, 0.6434], ["N", "2i", 0.059, 0.3207, 0.5106], ["N", "2i", 0.0852, 0.9226, 0.3431], ["N", "2i", 0.1823, 0.9566, 0.2162], ["N", "2i", 0.4136, 0.9575, 0.3885], ["Cl", "2i", 0.2202, 0.5715, 0.1069], ["Cl", "2i", 0.4363, 0.4967, 0.7336]], "relaxed_in": "r²SCAN+rVV10", "starting_structure": "a measured one from the Crystallography Open Database"}, "ground_state": {"method": "r²SCAN+rVV10", "program": "our DFT code", "energy_above_hull_meV_per_atom": 569, "magnetic_order": "none"}, "run_times": {"this_property": ["Our DFT code, r²SCAN+rVV10 single point with density of states (58 atoms, 36 k-points, 288-point k-mesh for the density of states): 9.0 min on 16 vCPUs (Intel Xeon)."]}}